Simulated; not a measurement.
{"formula": "AgSe", "space_group": "C2/c", "property": "optical response and colour of a metal", "method": {"name": "r²SCAN", "program": "dft", "known_error": "In our tests on 21 metals, its reflectance near 633 nm missed the measured one by 4 percentage points in the median, but by 19 to 28 in copper, TiN and AuAl₂, and in an earlier test by 38 in VN."}, "notes": ["The spectrum is that of independent particles, without local fields or spin–orbit coupling. The free electrons' damping isn't calculated, but taken as 0.1 eV. The transitions between bands are smeared by 0.1 eV, and their lifetimes, which would smooth peaks and dips, are left out.", "A reflectance is a flat surface's at normal incidence, and the colour is that of its mirror reflection in daylight. They and ε are means over polarisations. The film is free-standing and has that mean ε, and the sunlight is AM1.5G. The sphere is far smaller than the wavelength, and a value for a range is a mean over photon energy.", "r²SCAN puts the filled d bands of Ag too high, so any transitions from them begin too low, in a true metal by some tenths of an eV.", "The lowest plasmon is taken as the first energy at which ε₁ rises through zero with an ε₂ under 2, or under 5 if that zero is sharp. The strongest peak of energy loss can lie far higher."], "values": {"unscreened_plasma_energy_of_free_electrons_eV": 4.74, "least_unscreened_plasma_energy_over_polarisations_eV": 2.5, "polarisation_of_plasmon_and_onset": "in the direction in which the crystal conducts best", "lowest_plasmon_eV": 3.38, "interband_onset_eV": null, "width_of_clear_window_above_plasmon_eV": 0.0, "reflectance_percent": {"450 nm": 45, "550 nm": 57, "633 nm": 58, "650 nm": 59}, "permittivity_at_633_nm": {"ε1": -3.7, "ε2": 11}, "interband_ε2": {"0.5 eV": 11, "0.75 eV": 6.7, "1 eV": 8.3, "1.25 eV": 12, "1.5 eV": 14, "2 eV": 10, "3 eV": 2.4, "5 eV": 6.2}, "plasmonic_quality_−ε1/ε2_at_633_nm": 0.33, "colour_CIELAB": {"L*": 80, "a*": -4, "b*": 11, "C*": 12}, "sunlight_absorbed_by_an_opaque_piece_percent": 45, "daylight_through_a_10_nm_film_percent": 45, "width_of_hyperbolic_range_eV": 0.5, "absorption_of_a_small_sphere_in_water_um2_per_um3": {"400 to 700 nm": 39, "700 to 1350 nm": 4.6}, "mean_interband_ε2_from_800_to_2500_nm": 10}, "structure": {"cell": {"a": 6.423, "b": 4.468, "c": 6.557, "beta": 106.67}, "sites": [["Ag", "4c", 0.25, 0.25, 0], ["Se", "4e", 0, 0.1225, 0.25]], "relaxed_in": "r²SCAN", "starting_structure": "a calculated one from the Alexandria database"}, "ground_state": {"method": "r²SCAN", "program": "dft", "energy_above_hull_meV_per_atom": 26, "magnetic_order": "none"}, "notes_on_the_results": {"notes": ["The free electrons' plasma energy is 4.74 eV (7.3 at 35° from c, 2.8 at 52° from a and 2.5 along b). The plasmon is given for light polarised in the direction in which the crystal conducts best. With the transitions between bands, the lowest plasmon lies at 3.38 eV, where that polarisation's ε₁ rises through zero and ε₂, with the free electrons' part, is 1.7.", "Up to 8 eV, the mean ε₂ of the transitions between bands has local peaks of 16 at 1.4 eV and 8.5 at 5.5 eV. For light polarised in the direction in which the crystal conducts best, the ε₂ of the transitions between bands is already over 1 at 0.3 eV, the lowest energy that is looked at, so no onset is given. It is over 1 at the plasmon, so no clear window, in which it would stay under 1, opens there.", "At 633 nm, by axis, ε is −12 + 6.0i at 36° from a, −0.73 + 17i at 53° from c and 2.0 + 11i along b. Depending on the polarisation, the reflectance runs from 40 to 81%, a contrast of 41 points.", "Between 0.5 and 5 eV, a small sphere of it in water absorbs with its most prominent peak at 2.67 eV, where its cross-section for each volume is 73 μm² per μm³ and ε is −3.3 + 2.0i for the polarisation that absorbs most. The sphere's plasmon needs ε₁ near −3.5 and a small ε₂.", "From 0.78 eV to 1.28 eV the crystal is hyperbolic: ε₁ is negative for one polarisation and positive for another, and in both larger in size than ε₂. The loss matters least at 1.08 eV, where ε is −49 + 11i at 34° from a and 15 + 8.7i at 51° from c. Its lower end is set by the positive ε₁, and just beyond it ε is 6.6 + 6.7i along b. Its upper end is set by the positive ε₁, and just beyond it ε is 19 + 19i at 48° from c."]}, "run_times": {"this_property": ["r²SCAN single point with independent-particle optics (4 atoms, 720 k-points, 180-point k-mesh for the optics, 63 bands, k·p interpolation between the k-points): 44 s on 4 vCPUs (AMD EPYC)."]}}